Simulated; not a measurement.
{"formula": "Gd3NiGa5", "space_group": "P-62m", "property": "Mössbauer parameters", "of": {"nucleus": "155Gd"}, "method": {"name": "r²SCAN", "program": "dft", "known_error": "In our tests its isomer shifts missed 17 measured ones by 0.02 mm/s on average, of a range of 0.7."}, "notes": ["The parameters are for atoms at rest. Velocities are for the γ ray of 86.5 keV. The coupling is eQVzz, for the ground level's tabulated quadrupole moment Q of +1270 mb (Stone, IAEA, INDC(NDS)-0833, 2021).", "The isomer shift is against a source in SmPd₃, from the density at the nucleus by a straight line that is fitted to the measured shifts of 17 sites. Thirteen of those sites are in closely related silicides, and none is in an oxide. In our tests on three metals, Vzz was 0.4 to 1.6 times the measured one.", "Spin–orbit coupling is left out, which can move the gradients at and beside Gd. In our tests it moved some heavy elements' by next to nothing, and Bi's in Bi₂Se₃ by over half.", "The gradients are those of the magnetic state, whose order, uneven filling of the orbitals or slight distortion can give a site a gradient or an asymmetry that the structure's symmetry forbids.", "A range runs over a site's atoms, which the magnetic state makes differ.", "The remaining notes are on the crystal's structure and ground state.", "r²SCAN can choose the wrong magnetic order in a metal."], "caution": "The crystal's structure or ground state is in some doubt; see the notes after the results.", "values": {"sites": {"Gd": {"isomer_shift_mm_per_s": 0.4, "quadrupole_coupling_mm_per_s": -4.45, "Vzz_1e21_V_per_m2": -10.1, "asymmetry": {"from": 0.02, "to": 0.04}, "Vzz_axis": "at right angles to c"}}}, "structure": {"cell": {"a": 6.921, "c": 4.242}, "sites": [["Gd", "3f", 0.4024, 0, 0], ["Ni", "1a", 0, 0, 0], ["Ga", "2d", "1/3", "2/3", 0.5], ["Ga", "3g", 0.767, 0, 0.5]], "relaxed_in": "r²SCAN", "starting_structure": "a guess, made by putting other elements into another crystal's structure, and relaxing or resizing it with learned potentials"}, "ground_state": {"method": "r²SCAN", "program": "dft", "energy_above_hull_meV_per_atom": 27, "magnetic_order": "ferrimagnetic", "kind_of_order_is_decided_in_this_method": false}, "notes_on_the_results": {"notes": ["No hyperfine field is given, since in our tests at Eu and Gd its contact part was 3 to 8 times the whole measured field.", "The remaining notes are on the crystal's structure and ground state.", "The magnetic order is undecided, since the lowest states are too close to rank with confidence.", "In its magnetic order, a distortion strains the crystal by up to 0.2%, which is averaged out in the structure that is given."]}, "run_times": {"this_property": ["r²SCAN single point with electric field gradients, 2 runs (9 atoms, spin-polarised): 1.7 min (1,056 k-points) and 3.0 min (2,304 k-points) on 16 vCPUs (Intel Xeon)."]}}